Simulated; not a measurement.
{"pair": "Ge–Pb", "atomic_numbers": [32, 82], "series": ["Short-range repulsion between Ge and another atom", "Short-range repulsion between Pb and another atom"], "about": "The energy of two neutral atoms as they're pushed together, over that of the separate atoms in the same method. It sets how an ion scatters and slows in plasma etching, sputtering and implantation. Each value is that of the lowest electronic state found with the nuclei at rest. A real collision can be too fast to stay in that state, and can eject electrons, and in a solid the neighbours change the last few eV.", "method": "All-electron calculations in PySCF, spin-unrestricted, with scalar relativity (spin-free X2C), Gaussian nuclei, density fitting and no spin–orbit coupling. The basis is Dyall's uncontracted all-electron triple-zeta one, to which we added even-tempered diffuse functions, and d and f functions in its gaps. It has no counterpoise correction. Of the functionals, r²SCAN is the main one, and only ωB97M-V has a term for dispersion.", "search": "At each distance r²SCAN searched the spins and the numbers of filled σ, π, δ and φ orbitals, in the like double-zeta basis, with real orbitals and the symmetry C2v. It moved one electron at a time, tried the neighbouring distances' configurations and orbitals, and tried opposite spins on the two atoms. The other methods ranked up to twelve of its configurations within 2 eV of its lowest, in that basis. Its own lowest few and each of theirs were then run in the triple-zeta basis, where each method gives its lowest. They all start from r²SCAN's orbitals, so they can miss a state that it puts higher or lacks, as where Hartree–Fock would part the two spins further, or slide into another of the same symmetry. No solution's stability was tested, so one may be a saddle point, and too high. For each free atom, up to eight within 2 eV were run in every method. A d-block atom was also run from every high-spin filling of its s and d orbitals, and of their hybrids. Under about 100 eV, Hartree–Fock then made a like search of its own for the pair, and gives the lower of its two results. MP2 and CCSD(T) weren't run on that search's states.", "correlated_methods": "CCSD(T) is unrestricted MP2 in the triple-zeta basis, plus the difference between CCSD(T) and MP2 in the double-zeta one, without its highest empty orbitals. For the pair it's the lowest over the configurations that are lowest in r²SCAN, ωB97M-V or MP2. A run with an amplitude over 0.6 has broken down, and isn't counted, for the pair or for an atom. CCSD(T) also needs the same Hartree–Fock determinant in both bases. So under 100 eV it isn't given where a jump in the difference between their MP2 correlation energies suggests otherwise, as at about 0.2% of points. MP2 and CCSD(T) correlate the outer 28 of the 114 electrons, and are given only at distances where a gap still lies between those and the rest. In MP2 tests of four heavy pairs that freeze shallow shells, that raised the repulsion by up to 4% at 20 to 110 eV, and by up to 16% at a few eV.", "formulas": "ZBL, Kr–C and Molière aren't calculations of this pair. They're the general screened Coulomb formulas that simulators of sputtering and implantation use, with the last two on Firsov's screening length, as in SDTrimSP's manual (Mutzke et al., report IPP 2019-02).", "numerical_checks": "A sample of 89 pairs was searched again, about twice as widely. Atoms with open d shells are the hardest to search, and there is one such atom in 39 of those pairs, and two in 14. Of the sample's 1845 distances, the second search was over 0.05 eV lower at 5 (at worst by 0.08 eV, for Mg–La at 2.2 Å, or 4% of its energy of 2.11 eV), and the first at 4 (at worst by 0.12 eV, for Br–Zr at 2 Å, or 7.1% of its energy of -1.67 eV). At 24 test geometries of 12 pairs, a much finer grid, exact integrals on the same density, and dropping fewer nearly dependent functions each moved r²SCAN's repulsion by at most 0.004 eV, and at most 0.7%.", "lab_check": "This sort of pair hasn't been checked against measurements, which we have only for pairs of noble gases. Pairs of noble gases missed our check against 26 curves of 14 pairs, which were fitted to the scattering of fast beams between 1954 and 1974, and mostly come from one review (Leonas, Sov. Phys. Usp. 15, 266 (1973)). At the middles of those curves, from 0.4 to 78 eV, r²SCAN's closest approach is off by a mean 5.4% (the mark was 5%, the signed mean is +3.7% and the worst 13%), CCSD(T)'s by 5.4% and the ZBL formula's by 9.7%. In its changes between pairs, of a mean 0.61 Å, r²SCAN is off by 21% (the mark was a third), with the right sign in 219 of the 222 over 0.1 Å.", "doubts": ["All the methods lack spin–orbit coupling, which is strong in Pb. In rough tests of six pairs with W, Pt, Pb or Bi (smeared r²SCAN without spin, in the double-zeta basis), it raised the repulsion by 8 to 48% at 2 to 5 eV, and moved it by up to 5% near 35 eV, and by at most 0.6% over 200 eV. So the last few eV are probably too low, and the free atom's spin needn't be the real one's."], "free_atoms_in_r²SCAN": {"Ge": {"spin": 2, "highest_filled_level_eV": -4.69}, "Pb": {"spin": 2, "highest_filled_level_eV": -4.2}}, "energies_eV": [{"distance_Å": 0.35, "r²SCAN": 9061.8, "LDA": 9039.9, "PBE0": 9056.2, "ωB97M-V": 9061.0, "Hartree–Fock": 9071.0, "ZBL": 9865.3, "Kr–C": 8870.8, "Molière": 10111.0}, {"distance_Å": 0.4, "r²SCAN": 6253.1, "LDA": 6235.2, "PBE0": 6249.0, "ωB97M-V": 6252.9, "Hartree–Fock": 6261.7, "ZBL": 6792.4, "Kr–C": 6050.1, "Molière": 7213.5}, {"distance_Å": 0.45, "r²SCAN": 4425.1, "LDA": 4409.8, "PBE0": 4422.0, "ωB97M-V": 4425.4, "Hartree–Fock": 4433.4, "ZBL": 4809.2, "Kr–C": 4238.2, "Molière": 5255.1}, {"distance_Å": 0.5, "r²SCAN": 3159.3, "LDA": 3146.6, "PBE0": 3156.6, "ωB97M-V": 3159.8, "Hartree–Fock": 3165.5, "ZBL": 3482.9, "Kr–C": 3035.4, "Molière": 3887.6}, {"distance_Å": 0.6, "r²SCAN": 1675.7, "LDA": 1667.1, "PBE0": 1674.2, "ωB97M-V": 1676.3, "Hartree–Fock": 1679.0, "ZBL": 1925.4, "Kr–C": 1641.2, "Molière": 2198.2}, {"distance_Å": 0.7, "r²SCAN": 959.4, "LDA": 952.9, "PBE0": 958.7, "ωB97M-V": 960.1, "Hartree–Fock": 963.1, "ZBL": 1122.0, "Kr–C": 935.8, "Molière": 1281.4}, {"distance_Å": 0.8, "r²SCAN": 579.1, "LDA": 573.2, "PBE0": 578.7, "ωB97M-V": 579.8, "Hartree–Fock": 584.8, "MP2": 580.6, "CCSD(T)": 581.5, "ZBL": 680.0, "Kr–C": 554.3, "Molière": 763.1}, {"distance_Å": 0.9, "r²SCAN": 354.8, "LDA": 350.1, "PBE0": 354.7, "ωB97M-V": 355.5, "Hartree–Fock": 360.1, "MP2": 355.2, "CCSD(T)": 356.4, "ZBL": 425.2, "Kr–C": 337.6, "Molière": 461.7}, {"distance_Å": 1.0, "r²SCAN": 218.5, "LDA": 214.8, "PBE0": 218.6, "ωB97M-V": 219.2, "Hartree–Fock": 223.0, "MP2": 218.3, "CCSD(T)": 219.4, "ZBL": 272.9, "Kr–C": 209.8, "Molière": 282.9}, {"distance_Å": 1.1, "r²SCAN": 135.9, "LDA": 132.9, "PBE0": 136.1, "ωB97M-V": 136.6, "Hartree–Fock": 139.8, "MP2": 135.4, "CCSD(T)": 136.4, "ZBL": 179.2, "Kr–C": 132.4, "Molière": 175.1}, {"distance_Å": 1.2, "r²SCAN": 85.55, "LDA": 82.99, "PBE0": 85.8, "ωB97M-V": 86.11, "Hartree–Fock": 89.02, "MP2": 84.88, "CCSD(T)": 85.76, "ZBL": 120.1, "Kr–C": 84.47, "Molière": 109.3}, {"distance_Å": 1.3, "r²SCAN": 54.25, "LDA": 52.01, "PBE0": 54.52, "ωB97M-V": 54.76, "Hartree–Fock": 57.56, "MP2": 53.55, "CCSD(T)": 54.38, "ZBL": 81.98, "Kr–C": 54.41, "Molière": 68.67}, {"distance_Å": 1.4, "r²SCAN": 34.41, "LDA": 32.4, "PBE0": 34.69, "ωB97M-V": 34.89, "Hartree–Fock": 37.65, "MP2": 33.73, "CCSD(T)": 34.52, "ZBL": 56.93, "Kr–C": 35.3, "Molière": 43.41}, {"distance_Å": 1.5, "r²SCAN": 21.62, "LDA": 19.78, "PBE0": 21.89, "ωB97M-V": 22.08, "Hartree–Fock": 24.81, "MP2": 20.98, "CCSD(T)": 21.72, "ZBL": 40.14, "Kr–C": 23.04, "Molière": 27.59}, {"distance_Å": 1.6, "r²SCAN": 13.27, "LDA": 11.58, "PBE0": 13.53, "ωB97M-V": 13.71, "Hartree–Fock": 16.41, "MP2": 12.67, "CCSD(T)": 13.37, "ZBL": 28.7, "Kr–C": 15.11, "Molière": 17.61}, {"distance_Å": 1.8, "r²SCAN": 4.215, "LDA": 2.733, "PBE0": 4.421, "ωB97M-V": 4.602, "Hartree–Fock": 7.191, "MP2": 3.679, "CCSD(T)": 4.26, "ZBL": 15.2, "Kr–C": 6.58, "Molière": 7.254}, {"distance_Å": 2.0, "r²SCAN": 0.299, "LDA": -0.902, "PBE0": 0.488, "ωB97M-V": 0.674, "Hartree–Fock": 2.486, "MP2": -0.059, "CCSD(T)": 0.397, "ZBL": 8.374, "Kr–C": 2.903, "Molière": 3.026}, {"distance_Å": 2.2, "r²SCAN": -1.651, "LDA": -2.546, "PBE0": -1.479, "ωB97M-V": -1.257, "Hartree–Fock": 0.39, "MP2": -1.581, "CCSD(T)": -1.425, "ZBL": 4.752, "Kr–C": 1.294, "Molière": 1.275}, {"distance_Å": 2.4, "r²SCAN": -2.31, "LDA": -3.133, "PBE0": -2.163, "ωB97M-V": -1.972, "Hartree–Fock": -0.57, "MP2": -2.2, "CCSD(T)": -2.104, "ZBL": 2.757, "Kr–C": 0.582, "Molière": 0.542}], "closest_approach": {"about": "The turning point of a head-on collision with that energy in the centre-of-mass frame, by interpolating each method's energies.", "values": [{"energy_eV": 1, "distance_Å": {"r²SCAN": 1.952, "LDA": 1.876, "PBE0": 1.964, "ωB97M-V": 1.976, "Hartree–Fock": 2.124, "MP2": 1.923, "CCSD(T)": 1.956, "ZBL": 2.789, "Kr–C": 2.264, "Molière": 2.257}, "formulas'_errors_in_%_of_r²SCAN's_distance": {"ZBL": 42.9, "Kr–C": 16.0, "Molière": 15.6}, "of_the_methods_but_Hartree–Fock": {"spread_in_%_of_r²SCAN's_distance": 5.2, "against_ZBL": "all stop the atoms closer together"}}, {"energy_eV": 3, "distance_Å": {"r²SCAN": 1.847, "LDA": 1.79, "PBE0": 1.856, "ωB97M-V": 1.864, "Hartree–Fock": 1.969, "MP2": 1.826, "CCSD(T)": 1.849, "ZBL": 2.368, "Kr–C": 1.992, "Molière": 2.002}, "formulas'_errors_in_%_of_r²SCAN's_distance": {"ZBL": 28.2, "Kr–C": 7.8, "Molière": 8.4}, "of_the_methods_but_Hartree–Fock": {"spread_in_%_of_r²SCAN's_distance": 4.0, "against_ZBL": "all stop the atoms closer together"}}, {"energy_eV": 10, "distance_Å": {"r²SCAN": 1.655, "LDA": 1.625, "PBE0": 1.659, "ωB97M-V": 1.662, "Hartree–Fock": 1.723, "MP2": 1.644, "CCSD(T)": 1.656, "ZBL": 1.939, "Kr–C": 1.699, "Molière": 1.727}, "formulas'_errors_in_%_of_r²SCAN's_distance": {"ZBL": 17.2, "Kr–C": 2.7, "Molière": 4.4}, "of_the_methods_but_Hartree–Fock": {"spread_in_%_of_r²SCAN's_distance": 2.2, "against_ZBL": "all stop the atoms closer together"}}, {"energy_eV": 30, "distance_Å": {"r²SCAN": 1.43, "LDA": 1.416, "PBE0": 1.432, "ωB97M-V": 1.433, "Hartree–Fock": 1.454, "MP2": 1.425, "CCSD(T)": 1.431, "ZBL": 1.587, "Kr–C": 1.438, "Molière": 1.481}, "formulas'_errors_in_%_of_r²SCAN's_distance": {"ZBL": 11.0, "Kr–C": 0.6, "Molière": 3.6}, "of_the_methods_but_Hartree–Fock": {"spread_in_%_of_r²SCAN's_distance": 1.2, "against_ZBL": "all stop the atoms closer together"}}, {"energy_eV": 100, "distance_Å": {"r²SCAN": 1.166, "LDA": 1.16, "PBE0": 1.167, "ωB97M-V": 1.167, "Hartree–Fock": 1.174, "MP2": 1.165, "CCSD(T)": 1.167, "ZBL": 1.247, "Kr–C": 1.162, "Molière": 1.219}, "formulas'_errors_in_%_of_r²SCAN's_distance": {"ZBL": 7.0, "Kr–C": -0.3, "Molière": 4.5}, "of_the_methods_but_Hartree–Fock": {"spread_in_%_of_r²SCAN's_distance": 0.6, "against_ZBL": "all stop the atoms closer together"}}, {"energy_eV": 300, "distance_Å": {"r²SCAN": 0.934, "LDA": 0.931, "PBE0": 0.934, "ωB97M-V": 0.935, "Hartree–Fock": 0.938, "MP2": 0.935, "CCSD(T)": 0.935, "ZBL": 0.978, "Kr–C": 0.924, "Molière": 0.988}, "formulas'_errors_in_%_of_r²SCAN's_distance": {"ZBL": 4.7, "Kr–C": -1.1, "Molière": 5.7}, "of_the_methods_but_Hartree–Fock": {"spread_in_%_of_r²SCAN's_distance": 0.4, "against_ZBL": "all stop the atoms closer together"}}, {"energy_eV": 1000, "distance_Å": {"r²SCAN": 0.692, "LDA": 0.691, "PBE0": 0.692, "ωB97M-V": 0.692, "Hartree–Fock": 0.693, "ZBL": 0.722, "Kr–C": 0.688, "Molière": 0.747}, "formulas'_errors_in_%_of_r²SCAN's_distance": {"ZBL": 4.4, "Kr–C": -0.6, "Molière": 8.0}, "of_the_methods_but_Hartree–Fock": {"spread_in_%_of_r²SCAN's_distance": 0.2, "against_ZBL": "all stop the atoms closer together"}}, {"energy_eV": 3000, "distance_Å": {"r²SCAN": 0.508, "LDA": 0.507, "PBE0": 0.508, "ωB97M-V": 0.508, "Hartree–Fock": 0.508, "ZBL": 0.524, "Kr–C": 0.502, "Molière": 0.545}, "formulas'_errors_in_%_of_r²SCAN's_distance": {"ZBL": 3.2, "Kr–C": -1.2, "Molière": 7.3}, "of_the_methods_but_Hartree–Fock": {"spread_in_%_of_r²SCAN's_distance": 0.1, "against_ZBL": "all stop the atoms closer together"}}]}, "momentum_transfer_cross_section": {"about": "The classical scattering integral of 1 − cos θ over the impact area, at that energy in the centre-of-mass frame, by our own quadrature. A calculated curve counts only where it's positive, so the pair's attraction is left out. The nuclear stopping is the energy that the moving atom loses to one at rest, integrated over the impact area, and so is that area times half its loss in a head-on collision. It's for the elements' mean masses, and leaves out electronic stopping.", "values": [{"energy_eV": 100, "area_Å²": {"r²SCAN": 4.87, "LDA": 4.82, "PBE0": 4.88, "ωB97M-V": 4.88, "Hartree–Fock": 4.94, "MP2": 4.86, "CCSD(T)": 4.88, "ZBL": 5.64, "Kr–C": 4.82, "Molière": 5.24}, "formulas'_errors_in_%_of_r²SCAN's_area": {"ZBL": 15.7, "Kr–C": -1.0, "Molière": 7.5}, "nuclear_stopping": {"Ge on Pb": {"energy_in_the_laboratory_eV": 135, "eV_Å²": {"r²SCAN": 253.0, "ZBL": 293.0}}, "Pb on Ge": {"energy_in_the_laboratory_eV": 385, "eV_Å²": {"r²SCAN": 721.0, "ZBL": 834.0}}}}, {"energy_eV": 300, "area_Å²": {"r²SCAN": 3.2, "LDA": 3.18, "PBE0": 3.2, "ωB97M-V": 3.2, "Hartree–Fock": 3.22, "MP2": 3.2, "CCSD(T)": 3.2, "ZBL": 3.53, "Kr–C": 3.14, "Molière": 3.53}, "formulas'_errors_in_%_of_r²SCAN's_area": {"ZBL": 10.5, "Kr–C": -1.9, "Molière": 10.4}, "nuclear_stopping": {"Ge on Pb": {"energy_in_the_laboratory_eV": 405, "eV_Å²": {"r²SCAN": 498.0, "ZBL": 550.0}}, "Pb on Ge": {"energy_in_the_laboratory_eV": 1156, "eV_Å²": {"r²SCAN": 1420.0, "ZBL": 1570.0}}}}, {"energy_eV": 1000, "area_Å²": {"r²SCAN": 1.84, "LDA": 1.83, "PBE0": 1.84, "ωB97M-V": 1.84, "Hartree–Fock": 1.84, "ZBL": 1.99, "Kr–C": 1.8, "Molière": 2.1}, "formulas'_errors_in_%_of_r²SCAN's_area": {"ZBL": 8.2, "Kr–C": -2.1, "Molière": 14.5}, "nuclear_stopping": {"Ge on Pb": {"energy_in_the_laboratory_eV": 1351, "eV_Å²": {"r²SCAN": 954.0, "ZBL": 1030.0}}, "Pb on Ge": {"energy_in_the_laboratory_eV": 3853, "eV_Å²": {"r²SCAN": 2720.0, "ZBL": 2940.0}}}}, {"energy_eV": 3000, "area_Å²": {"r²SCAN": 1.01, "LDA": 1.01, "PBE0": 1.01, "ωB97M-V": 1.01, "Hartree–Fock": 1.01, "ZBL": 1.09, "Kr–C": 0.993, "Molière": 1.18}, "formulas'_errors_in_%_of_r²SCAN's_area": {"ZBL": 7.7, "Kr–C": -1.6, "Molière": 16.8}, "nuclear_stopping": {"Ge on Pb": {"energy_in_the_laboratory_eV": 4052, "eV_Å²": {"r²SCAN": 1570.0, "ZBL": 1690.0}}, "Pb on Ge": {"energy_in_the_laboratory_eV": 11558, "eV_Å²": {"r²SCAN": 4480.0, "ZBL": 4830.0}}}}]}, "electronic_states": {"about": "In r²SCAN. The screening is the energy as a share of the bare nuclei's repulsion. The spin is the excess of electrons with one spin over those with the other, or 2S. Where S² is well over S(S + 1), the determinant mixes several spin states, and its spin needn't be the true ground state's. Other methods' spins are given where their lowest configuration's differs. A dipole is positive if the second atom's end is. The next configuration's energy is over the lowest's, and is given only where one that was run lies within 1 eV. It has to differ in its numbers of σ, π, δ or φ electrons, or of doubly filled orbitals.", "values": [{"distance_Å": 0.35, "screening": 0.0839, "electrons": "40 σ, 47 π, 20 δ, 7 φ", "spin": 2, "S²": 2.01, "highest_filled_level_eV": -3.66, "dipole_D": -2.39, "next_configuration_eV": 0.23, "starts_tried": 26}, {"distance_Å": 0.4, "screening": 0.0662, "electrons": "40 σ, 48 π, 20 δ, 6 φ", "spin": 0, "S²": 1.0, "highest_filled_level_eV": -5.24, "dipole_D": -3.69, "spin_in_other_methods": {"LDA": 2, "PBE0": 2, "ωB97M-V": 2, "Hartree–Fock": 2}, "next_configuration_eV": 0.77, "starts_tried": 22}, {"distance_Å": 0.45, "screening": 0.0527, "electrons": "40 σ, 48 π, 22 δ, 4 φ", "spin": 0, "S²": 1.04, "highest_filled_level_eV": -2.35, "dipole_D": -1.97, "spin_in_other_methods": {"LDA": 2, "PBE0": 2, "ωB97M-V": 2, "Hartree–Fock": 2}, "next_configuration_eV": 0.18, "starts_tried": 22}, {"distance_Å": 0.5, "screening": 0.0418, "electrons": "41 σ, 48 π, 21 δ, 4 φ", "spin": 2, "S²": 2.01, "highest_filled_level_eV": -2.86, "dipole_D": 2.13, "next_configuration_eV": 0.57, "starts_tried": 19}, {"distance_Å": 0.6, "screening": 0.0266, "electrons": "42 σ, 48 π, 20 δ, 4 φ", "spin": 2, "S²": 2.01, "highest_filled_level_eV": -2.68, "dipole_D": 1.25, "next_configuration_eV": 0.38, "starts_tried": 14}, {"distance_Å": 0.7, "screening": 0.0178, "electrons": "42 σ, 48 π, 20 δ, 4 φ", "spin": 2, "S²": 2.0, "highest_filled_level_eV": -2.72, "dipole_D": 0.5, "starts_tried": 14}, {"distance_Å": 0.8, "screening": 0.0123, "electrons": "42 σ, 48 π, 20 δ, 4 φ", "spin": 0, "S²": 0.0, "highest_filled_level_eV": -2.81, "dipole_D": -1.04, "spin_in_other_methods": {"Hartree–Fock": 2}, "starts_tried": 8}, {"distance_Å": 0.9, "screening": 0.00845, "electrons": "42 σ, 48 π, 20 δ, 4 φ", "spin": 0, "S²": 0.0, "highest_filled_level_eV": -5.64, "dipole_D": -1.24, "starts_tried": 5}, {"distance_Å": 1.0, "screening": 0.00578, "electrons": "42 σ, 48 π, 20 δ, 4 φ", "spin": 0, "S²": 0.0, "highest_filled_level_eV": -7.37, "dipole_D": -0.35, "starts_tried": 5}, {"distance_Å": 1.1, "screening": 0.00396, "electrons": "42 σ, 48 π, 20 δ, 4 φ", "spin": 0, "S²": 0.0, "highest_filled_level_eV": -6.99, "dipole_D": 0.16, "starts_tried": 5}, {"distance_Å": 1.2, "screening": 0.00272, "electrons": "42 σ, 48 π, 20 δ, 4 φ", "spin": 0, "S²": 0.0, "highest_filled_level_eV": -6.69, "dipole_D": 0.43, "starts_tried": 6}, {"distance_Å": 1.3, "screening": 0.00187, "electrons": "42 σ, 48 π, 20 δ, 4 φ", "spin": 0, "S²": 0.0, "highest_filled_level_eV": -6.45, "dipole_D": 0.58, "starts_tried": 6}, {"distance_Å": 1.4, "screening": 0.00127, "electrons": "42 σ, 48 π, 20 δ, 4 φ", "spin": 0, "S²": 0.0, "highest_filled_level_eV": -6.25, "dipole_D": 0.67, "starts_tried": 10}, {"distance_Å": 1.5, "screening": 0.000858, "electrons": "42 σ, 48 π, 20 δ, 4 φ", "spin": 0, "S²": 0.0, "highest_filled_level_eV": -6.06, "dipole_D": 0.74, "starts_tried": 10}, {"distance_Å": 1.6, "screening": 0.000562, "electrons": "42 σ, 48 π, 20 δ, 4 φ", "spin": 0, "S²": 0.0, "highest_filled_level_eV": -5.89, "dipole_D": 0.79, "starts_tried": 10}, {"distance_Å": 1.8, "screening": 0.000201, "electrons": "42 σ, 48 π, 20 δ, 4 φ", "spin": 0, "S²": 0.0, "highest_filled_level_eV": -5.57, "dipole_D": 0.88, "next_configuration_eV": 0.65, "starts_tried": 11}, {"distance_Å": 2.0, "screening": 1.58e-05, "electrons": "43 σ, 47 π, 20 δ, 4 φ", "spin": 2, "S²": 2.01, "highest_filled_level_eV": -5.19, "dipole_D": 0.75, "spin_in_other_methods": {"LDA": 0, "MP2": 0, "CCSD(T)": 0}, "next_configuration_eV": 0.13, "starts_tried": 27}, {"distance_Å": 2.2, "screening": -9.61e-05, "electrons": "43 σ, 47 π, 20 δ, 4 φ", "spin": 2, "S²": 2.01, "highest_filled_level_eV": -4.86, "dipole_D": 0.92, "next_configuration_eV": 0.5, "starts_tried": 29}, {"distance_Å": 2.4, "screening": -0.000147, "electrons": "43 σ, 47 π, 20 δ, 4 φ", "spin": 2, "S²": 2.01, "highest_filled_level_eV": -4.6, "dipole_D": 1.09, "next_configuration_eV": 0.07, "starts_tried": 31}]}, "convergence_with_the_basis": [{"distance_Å": 0.5, "r²SCAN_eV": {"double_zeta": 3195.9, "triple_zeta": 3159.3, "quadruple_zeta": 3154.9}, "triple_over_quadruple_in_%": 0.1}, {"distance_Å": 0.9, "r²SCAN_eV": {"double_zeta": 358.9, "triple_zeta": 354.8, "quadruple_zeta": 353.3}, "triple_over_quadruple_in_%": 0.4}, {"distance_Å": 1.4, "r²SCAN_eV": {"double_zeta": 34.85, "triple_zeta": 34.41, "quadruple_zeta": 34.23}, "triple_over_quadruple_in_%": 0.5}, {"distance_Å": 1.8, "r²SCAN_eV": {"double_zeta": 4.352, "triple_zeta": 4.215, "quadruple_zeta": 4.156}, "triple_over_quadruple_in_%": 1.4}], "against_VASP": {"about": "How close VASP's PAW files can come. These are other runs than those above: r²SCAN without spin and with Fermi smearing of 0.3 eV, for the pair and its atoms, so that both codes treat spin and occupations alike. The values are free energies. VASP had its PBE-made files, a cubic box of 11 Å and the stated cutoff. Its error is against PySCF with all electrons, and includes those of its frozen cores, its overlapping spheres, its cutoff and its box, and that of PySCF's basis. The box's reached 3.5% in tests with Cs, at 3 eV. VASP's error is given as a percentage only where the all-electron repulsion is over 3 eV. A null is a run that didn't converge or finish, as VASP's may not where its spheres overlap far.", "values": [{"distance_Å": 1.1, "all_electrons_eV": 135.9, "VASP_eV": {"Ge and Pb at 400 eV": 69.6, "Ge_d and Pb_d at 400 eV": 88.29, "Ge_sv_GW and Pb_sv_GW at 900 eV": 165.8}, "error_in_%": {"Ge and Pb at 400 eV": -48.8, "Ge_d and Pb_d at 400 eV": -35.0, "Ge_sv_GW and Pb_sv_GW at 900 eV": 22.0}}, {"distance_Å": 1.2, "all_electrons_eV": 85.52, "VASP_eV": {"Ge and Pb at 400 eV": 52.43, "Ge_d and Pb_d at 400 eV": 59.71, "Ge_sv_GW and Pb_sv_GW at 900 eV": 97.3}, "error_in_%": {"Ge and Pb at 400 eV": -38.7, "Ge_d and Pb_d at 400 eV": -30.2, "Ge_sv_GW and Pb_sv_GW at 900 eV": 13.8}}, {"distance_Å": 1.3, "all_electrons_eV": 54.22, "VASP_eV": {"Ge and Pb at 400 eV": 38.53, "Ge_d and Pb_d at 400 eV": 41.6, "Ge_sv_GW and Pb_sv_GW at 900 eV": 58.34}, "error_in_%": {"Ge and Pb at 400 eV": -28.9, "Ge_d and Pb_d at 400 eV": -23.3, "Ge_sv_GW and Pb_sv_GW at 900 eV": 7.6}}, {"distance_Å": 1.4, "all_electrons_eV": 34.38, "VASP_eV": {"Ge and Pb at 400 eV": 27.46, "Ge_d and Pb_d at 400 eV": 29.01, "Ge_sv_GW and Pb_sv_GW at 900 eV": 35.72}, "error_in_%": {"Ge and Pb at 400 eV": -20.1, "Ge_d and Pb_d at 400 eV": -15.6, "Ge_sv_GW and Pb_sv_GW at 900 eV": 3.9}}, {"distance_Å": 1.5, "all_electrons_eV": 21.58, "VASP_eV": {"Ge and Pb at 400 eV": 18.82, "Ge_d and Pb_d at 400 eV": 19.74, "Ge_sv_GW and Pb_sv_GW at 900 eV": 22.0}, "error_in_%": {"Ge and Pb at 400 eV": -12.8, "Ge_d and Pb_d at 400 eV": -8.5, "Ge_sv_GW and Pb_sv_GW at 900 eV": 2.0}}, {"distance_Å": 1.6, "all_electrons_eV": 13.21, "VASP_eV": {"Ge and Pb at 400 eV": 12.26, "Ge_d and Pb_d at 400 eV": 12.89, "Ge_sv_GW and Pb_sv_GW at 900 eV": 13.39}, "error_in_%": {"Ge and Pb at 400 eV": -7.2, "Ge_d and Pb_d at 400 eV": -2.4, "Ge_sv_GW and Pb_sv_GW at 900 eV": 1.4}}, {"distance_Å": 1.8, "all_electrons_eV": 4.006, "VASP_eV": {"Ge and Pb at 400 eV": 4.005, "Ge_d and Pb_d at 400 eV": 4.228, "Ge_sv_GW and Pb_sv_GW at 900 eV": 4.095}, "error_in_%": {"Ge and Pb at 400 eV": 0.0, "Ge_d and Pb_d at 400 eV": 5.5, "Ge_sv_GW and Pb_sv_GW at 900 eV": 2.2}}, {"distance_Å": 2.0, "all_electrons_eV": -0.107, "VASP_eV": {"Ge and Pb at 400 eV": -0.03, "Ge_d and Pb_d at 400 eV": -0.061, "Ge_sv_GW and Pb_sv_GW at 900 eV": -0.07}}, {"distance_Å": 2.2, "all_electrons_eV": -1.936, "VASP_eV": {"Ge and Pb at 400 eV": -1.875, "Ge_d and Pb_d at 400 eV": -1.933, "Ge_sv_GW and Pb_sv_GW at 900 eV": -1.919}}, {"distance_Å": 2.4, "all_electrons_eV": -2.664, "VASP_eV": {"Ge and Pb at 400 eV": -2.629, "Ge_d and Pb_d at 400 eV": -2.664, "Ge_sv_GW and Pb_sv_GW at 900 eV": -2.659}}]}, "run_times": ["a free atom's levels in PySCF, in r²SCAN and then Hartree–Fock, to choose its frozen core, 2 runs (1 atoms): 3 to 9 s each on 16 vCPUs (AMD EPYC).", "all-electron runs of a free atom in PySCF: a search of its configurations in r²SCAN, and then LDA, PBE0, ωB97M-V, Hartree–Fock, MP2 and CCSD(T), 2 runs (1 atoms): 18 to 84 s each on 16 vCPUs (AMD EPYC).", "all-electron runs of the pair at each distance in PySCF: a search of its configurations in r²SCAN, and then LDA, PBE0, ωB97M-V, Hartree–Fock, MP2 and CCSD(T) (2 atoms): 4,766 s on 32 vCPUs (AMD EPYC).", "a search of the pair's configurations, in all-electron Hartree–Fock in PySCF (2 atoms): 2,125 s on 32 vCPUs (AMD EPYC).", "all-electron r²SCAN single points without spin in PySCF, of the pair and its atoms (2 atoms): 258 s on 16 vCPUs (Intel Xeon)."]}